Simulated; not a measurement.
{"formula": "Tl3CdNp2O9", "space_group": "P-3m1", "property": "magnetic ground state among collinear orders", "method": {"name": "r²SCAN+U (U = 1 eV on Np)", "program": "dft", "known_error": "Our tests don't give its error for the magnetic order of a compound of Np or Pu, and it can choose the wrong order, or give one to a crystal that really has none."}, "notes": ["The moments are spins alone, and a site's is that within a sphere whose radius is about 0.4 of its atom's shortest bond.", "A label such as Tl2 counts that element's sites, in the structure's order.", "The values with spin–orbit coupling rest on a further run, with no atom moved and the spins started along c. All the others leave it out. A small change in an actinide's spin doesn't show that the coupling matters little.", "The moments on neptunium are the spins alone, without the orbital moment, which opposes the spin and is usually as large or larger. The real moments on neptunium, and their order, may be quite different, or they may vanish."], "caution": "Some of these results are doubtful; see the notes after them.", "structure": {"cell": {"a": 6.03, "c": 7.445}, "sites": [["Tl", "1a", 0, 0, 0], ["Tl", "2d", "1/3", "2/3", 0.3536], ["Cd", "1b", 0, 0, 0.5], ["Np", "2d", "1/3", "2/3", 0.8338], ["O", "3e", 0.5, 0, 0], ["O", "6i", 0.1757, 0.8243, 0.681]], "relaxed_in": "r²SCAN+U (U = 1 eV on Np)", "starting_structure": "a calculated one from the Alexandria database"}, "values": {"magnetic_order": "antiferromagnetic", "kind_of_order_is_decided_in_this_method": true, "net_moment_μB_per_formula_unit": 0.0, "site_moments_μB": {"Tl2": [0.04, -0.04], "Np": [1.08, -1.08], "O2": [0.12, -0.12]}, "with_spin_orbit": {"sizes_of_spin_moments_μB": {"Np": 0.99}}, "without_it_on_the_same_k_points": {"sizes_of_spin_moments_μB": {"Np": 1.08}}, "list_of_orders": [{"order": "the ground state's order (spins opposed in all of the Np–Np pairs at 4.27 Å and none at 6.07 Å)", "energy_meV_per_magnetic_atom": -19.7}, {"order": "spins opposed in all of the Np–Np pairs at 4.27 Å and all at 6.07 Å", "energy_meV_per_magnetic_atom": -18.8}, {"order": "spins opposed in 2/3 of the Np–Np pairs at 4.27 Å and 1/3 at 6.07 Å", "energy_meV_per_magnetic_atom": -14.2}, {"order": "spins opposed in 2/3 of the Np–Np pairs at 4.27 Å and 2/3 at 6.07 Å", "energy_meV_per_magnetic_atom": -13.4}, {"order": "parallel spins", "energy_meV_per_magnetic_atom": 0}]}, "ground_state": {"method": "r²SCAN+U", "program": "dft", "energy_above_hull_meV_per_atom": 99}, "notes_on_the_results": {"notes": ["By their coarse meshes of k-points, the list's energies can be several meV off.", "Spins are opposed in all of the Np–Np pairs at 4.27 Å and in none at 6.03 Å. The spins form (001) layers 2.5 to 5.0 Å apart, two up and two down. The pairs that O bridges at over 140° are Np–O–Np at 4.27 Å (180°), all opposed.", "This is the lowest state found from 13 collinear starts. The list's distances and energies, per Np, are from rougher runs with fewer k-points, on the structure relaxed from parallel spins. With the full k-points, and relaxed only where that promised a gain, this state lies 20 meV per Np below parallel spins. Relaxing this order promised next to no gain, so its structure is the one to which the parallel start relaxed. The list leaves out further states, from −7.1 up.", "The electrons with a U may settle in several states, and this is the lowest that a search found in this cell.", "The ground state's Fermi level lies about 0.3 eV below a gap of about 1.9 eV, with 2 holes between them for every 30 atoms.", "The crystal comes out as a metal with its U, which suits insulators: a U favours moments, and an order of charges or orbitals that would open a gap can be missed."]}}